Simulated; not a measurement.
{"formula": "Bi2S3", "space_group": "C2/m", "property": "spin–orbit splittings at the band edges", "method": {"name": "r²SCAN with spin–orbit coupling", "program": "dft", "known_error": "In our tests on 11 semiconductors with no atom heavier than tellurium, r²SCAN's split-off energies were typically 5% under the measured ones (in Carrier and Wei, arXiv:cond-mat/0403409), while its gaps are usually too narrow, and its spin splittings have had only one test against measurement (Sakano et al., arXiv:1205.3005)."}, "notes": ["The bands, and so the gap, were made self-consistent with spin–orbit coupling, with no atom moved.", "The crystal has an inversion, which with time reversal keeps every level twofold, so no band's spins are split.", "Coordinates of k are in the reciprocal axes of the conventional cell.", "The remaining notes are on the crystal's structure and ground state.", "The ground state's two gaps alone don't show whether spin–orbit coupling has inverted the bands.", "Without spin–orbit coupling, the gap in r²SCAN+rVV10 of a compound of Pb, Bi or Po can be far wider than the real one, as it is in PbTe and Bi₂Te₃.", "With spin–orbit coupling a gap in r²SCAN+rVV10 is usually too narrow, unless the bands are inverted, so it needn't be nearer the real one than the gap without."], "caution": "Some of these results are doubtful; see the notes after them.", "values": {"r²SCAN_gap_without_the_coupling_eV": 0.92, "r²SCAN_gap_with_the_coupling_eV": 0.4, "valence_top_at": "Γ", "conduction_bottom_at": "zone-boundary point k = (1, 0, 0)", "valence_spin_splitting_meV": 0, "valence_spin_splitting_coefficient_α_eV_Å": 0, "conduction_spin_splitting_meV": 0, "conduction_spin_splitting_coefficient_α_eV_Å": 0}, "measured": ["Measured on Bi2S3 (orthorhombic, Pnma): band gap 1.3 eV.", "Measured on Bi2S3 (Pnma): band gap 1.3 eV (298 K).", "Measured on Bi2S3 (orthorhombic, Pnma): band gap 1.26 eV (indirect)."], "structure": {"cell": {"a": 17.387, "b": 4.026, "c": 11.217, "beta": 95.25}, "sites": [["Bi", "4i", 0.1507, 0, 0.467], ["Bi", "4i", 0.1637, 0, 0.0784], ["Bi", "4i", 0.4804, 0, 0.202], ["S", "2a", 0, 0, 0], ["S", "4i", 0.0321, 0, 0.6459], ["S", "4i", 0.2947, 0, 0.3913], ["S", "4i", 0.3234, 0, 0.0865], ["S", "4i", 0.3633, 0, 0.7447]], "relaxed_in": "r²SCAN+rVV10", "starting_structure": "a calculated one from the Alexandria database"}, "ground_state": {"method": "r²SCAN+rVV10", "program": "dft", "energy_above_hull_meV_per_atom": 32, "magnetic_order": "none"}, "notes_on_the_results": {"notes": ["In so narrow a gap the coupling may have inverted the bands, which this calculation doesn't check.", "Without the coupling, the conduction edge at the zone-boundary point k = (1, 0, 0) has three levels within 872 meV. With it, the second pair of levels there lies 753 meV higher than the first, and the third 1.09 eV higher. The closest fit to one threefold level has a split-off energy of 517 meV. That doesn't count as a value, since levels so far apart may be unrelated, and fit by chance.", "Without the coupling, the valence edge isn't a threefold level that lies clear of the other bands, so it gets no split-off energy.", "The remaining notes are on the crystal's structure and ground state.", "The crystal lies 32 meV per atom above another structure of this formula, a measured one (COD 9003474) in space group Pnma."]}, "run_times": {"this_property": ["r²SCAN single point (15 atoms, 24 k-points): 10 s on 4 vCPUs (AMD EPYC).", "r²SCAN single point (15 atoms, 108 k-points): 7 s on 16 vCPUs (AMD EPYC).", "r²SCAN single point with band energies (15 atoms, 24 k-points, bands at 63 k-points): 10 s on 16 vCPUs (AMD EPYC).", "r²SCAN single point with band energies (15 atoms, 24 k-points, bands at 10 k-points): 13 s on 4 vCPUs (AMD EPYC).", "r²SCAN+SOC single point with band energies (15 atoms, 24 k-points, with a search for the band edges over many further k-points): 21 s on 16 vCPUs (AMD EPYC).", "Together these used 12 vCPU-minutes."]}}